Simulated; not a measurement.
{"formula": "RhPt9Cu2", "space_group": "P4/mmm", "property": "relaxed structure and formation energy", "method": {"name": "r²SCAN", "program": "our DFT code", "known_error": "On alloys and other crystals with few anions or none in our tests, it missed measured formation enthalpies by 0.05 eV per atom and volumes by 1.5% on average. Its competing phases and elements may have used any of our builds. Put on one zero, their energies agreed within 0.13 meV per atom in nine of ten, but about one magnetic run in fifty ended in another state."}, "notes": ["A learned potential took the relaxation's first steps, and DFT finished it. No distortion of lower symmetry was looked for, except any that an order of spins or orbitals brings, so the crystal may be unstable against one.", "The values with spin–orbit coupling rest on a further run, with no atom moved and the spins started along c. All the others leave it out. In our tests on six compounds, our DFT code and VASP differed by 0.01 eV per atom on average in the coupling's effect on the formation energy.", "The hull is built from a list of measured and predicted phases of these elements, in the same method. Most of those were relaxed by a learned potential and then loosely by DFT, which in a few left the potential's cell as it was.", "In our tests the cohesive energies of 22 transition metals missed by 0.4 eV per atom on average, and a compound carries its elements' errors in proportion.", "The states at the Fermi level are averaged over about 0.1 eV.", "A label such as Pt1 counts that element's sites, in the structure's order.", "The formation energy is relative to fcc Rh, fcc Pt and fcc Cu.", "Our list of phases has no other structure of this formula, so none was compared.", "The magnetic orders were compared without spin–orbit coupling, which is strong on Rh, and can change which is lowest.", "r²SCAN can give a metal moments that are too large, or that the real one lacks, and can choose the wrong order."], "values": {"formation_energy_eV_per_atom": -0.099, "energy_above_hull_meV_per_atom": 4, "cohesive_energy_eV_per_atom": 5.46, "band_gap_eV": 0.0, "states_at_fermi_level_per_eV_per_atom": 0.91, "unenhanced_sommerfeld_coefficient_mJ_per_K2_per_mol_of_atoms": 2.15, "density_g_per_cm3": 18.81, "volume_Å3_per_atom": 14.61, "magnetic_order": "antiferromagnetic", "kind_of_order_is_decided_in_this_method": true, "net_moment_μB_per_formula_unit": 0.0, "formation_energy_with_spin_orbit_eV_per_atom": -0.088, "band_gap_with_spin_orbit_eV": 0.0, "states_at_fermi_level_with_spin_orbit_per_eV_per_atom": 0.94, "dimensions_of_bonding": 3, "is_polar": false, "nearest_neighbours_Å": {"Pt–Pt": 2.72, "Pt–Cu": 2.73, "Rh–Pt": 2.74}, "neighbours": {"Rh": "12 Pt (4 at 2.74 and 8 at 2.77 Å) [cuboctahedron]", "Pt1": "4 Rh at 2.74 Å and 8 Pt at 2.77 Å [cuboctahedron]", "Pt2": "8 Pt (4 at 2.72 and 4 at 2.74 Å) and 4 Cu at 2.73 Å [cuboctahedron]", "Pt3": "8 Pt (4 at 2.72 and 4 at 2.74 Å) and 4 Cu at 2.74 Å [cuboctahedron]", "Pt4": "2 Cu at 2.73 Å, 8 Pt (6 at 2.74 and 2 at 2.77 Å) and 2 Rh at 2.77 Å [cuboctahedron]", "Cu": "12 Pt (8 at 2.73 and 4 at 2.74 Å) [cuboctahedron]"}, "shortest_distances_of_other_pairs_Å": {"Cu–Cu": 3.85, "Rh–Rh": 3.88, "Rh–Cu": 3.9}, "lowest_mixture_of_other_formulas": [{"formula": "Pt3Cu", "space_group": "Cmmm", "share_of_atoms": 0.583, "formation_energy_eV_per_atom": -0.141, "structure_is_from": "Alexandria"}, {"formula": "RhPt2", "space_group": "Immm", "share_of_atoms": 0.25, "formation_energy_eV_per_atom": -0.028, "structure_is_from": "Alexandria"}, {"formula": "Pt7Cu", "space_group": "Fm-3m", "share_of_atoms": 0.167, "formation_energy_eV_per_atom": -0.082, "structure_is_from": "the Materials Project"}], "energy_above_that_mixture_meV_per_atom": 4}, "structure": {"cell": {"a": 3.881, "c": 11.639}, "sites": [["Rh", "1a", 0, 0, 0], ["Pt", "1c", 0.5, 0.5, 0], ["Pt", "2e", 0, 0.5, 0.5], ["Pt", "2h", 0.5, 0.5, 0.3358], ["Pt", "4i", 0, 0.5, 0.1698], ["Cu", "2g", 0, 0, 0.3347]], "relaxed_in": "r²SCAN", "before_relaxation": {"source": "a calculated one from the Alexandria database", "space_group": "P4/mmm", "cell": {"a": 3.915, "c": 11.769}, "sites": [["Rh", "1a", 0, 0, 0], ["Pt", "1c", 0.5, 0.5, 0], ["Pt", "2e", 0, 0.5, 0.5], ["Pt", "2h", 0.5, 0.5, 0.3358], ["Pt", "4i", 0, 0.5, 0.1698], ["Cu", "2g", 0, 0, 0.3347]]}}, "run_times": {"relaxation_and_ground_state": ["The learned potential PET-MAD, first guess at the structure, which DFT may not use (12 atoms): 8 s on 4 vCPUs (AMD EPYC).", "Our DFT code, r²SCAN single point, 4 runs (12 atoms): from 24 s (256 k-points, light settings) to 50 s (256 k-points, spin-polarised, light settings) on 4 vCPUs (Intel Xeon), summing to 2.5 min.", "Our DFT code, r²SCAN single point, 9 runs (spin-polarised): from 13 s (24 atoms, 128 k-points, light settings) to 2.8 min (48 atoms, 64 k-points, light settings) on 16 vCPUs, summing to 5.3 min.", "Our DFT code, r²SCAN relaxation, 2 runs (12 atoms, spin-polarised, 4 steps): 13 s (486 k-points) and 23 s (256 k-points) on 16 vCPUs.", "Our DFT code, r²SCAN single point with band energies (24 atoms, 324 k-points, bands at 77 k-points, spin-polarised): 45 s on 16 vCPUs (AMD EPYC).", "Our DFT code, r²SCAN single point with density of states (24 atoms, 98 k-points, 784-point k-mesh for the density of states, spin-polarised): 67 s on 16 vCPUs (Intel Xeon).", "Our DFT code, r²SCAN+SOC single point with density of states (24 atoms, 98 k-points, 784-point k-mesh for the density of states): 3.6 min on 16 vCPUs (Intel Xeon).", "Together these used 3.2 vCPU-hours."]}}